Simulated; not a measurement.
{"formula": "Zr5Ge3Si", "space_group": "P6_3/mcm", "property": "optical response and colour of a metal", "method": {"name": "r²SCAN", "program": "dft", "known_error": "In our tests on 21 metals, its reflectance near 633 nm missed the measured one by 4 percentage points in the median, but by 19 to 28 in copper, TiN and AuAl₂, and in an earlier test by 38 in VN."}, "notes": ["The spectrum is that of independent particles, without local fields or spin–orbit coupling. The free electrons' damping isn't calculated, but taken as 0.1 eV. The transitions between bands are smeared by 0.1 eV, and their lifetimes, which would smooth peaks and dips, are left out.", "A reflectance is a flat surface's at normal incidence, and the colour is that of its mirror reflection in daylight. They and ε are means over polarisations. The film is free-standing and has that mean ε, and the sunlight is AM1.5G. The sphere is far smaller than the wavelength, and a value for a range is a mean over photon energy.", "The lowest plasmon is taken as the first energy at which ε₁ rises through zero with an ε₂ under 2, or under 5 if that zero is sharp. The strongest peak of energy loss can lie far higher. Over 8 eV ε₁ often grazes zero, so the plasmon can be many eV wide, and another zero could have counted. Its energy hasn't been tested against measurement."], "structure": {"cell": {"a": 8.303, "c": 5.692}, "sites": [["Zr", "4d", "1/3", "2/3", 0], ["Zr", "6g", 0.2677, 0, 0.25], ["Ge", "6g", 0.6079, 0, 0.25], ["Si", "2b", 0, 0, 0]], "relaxed_in": "r²SCAN", "starting_structure": "a guess, made by putting other elements into another crystal's structure, and relaxing or resizing it with learned potentials"}, "values": {"unscreened_plasma_energy_of_free_electrons_eV": 3.12, "least_unscreened_plasma_energy_over_polarisations_eV": 2.31, "polarisation_of_plasmon_and_onset": "along c", "lowest_plasmon_eV": 17.67, "interband_onset_eV": null, "reflectance_percent": {"450 nm": 46, "550 nm": 51, "633 nm": 53, "650 nm": 53}, "permittivity_at_633_nm": {"ε1": 6.1, "ε2": 23}, "interband_ε2": {"0.5 eV": 41, "0.75 eV": 28, "1 eV": 26, "1.25 eV": 21, "1.5 eV": 20, "2 eV": 22, "3 eV": 15, "5 eV": 13}, "colour_CIELAB": {"L*": 77, "a*": 0, "b*": 5, "C*": 5}, "sunlight_absorbed_by_an_opaque_piece_percent": 47, "daylight_through_a_10_nm_film_percent": 23, "width_of_hyperbolic_range_eV": 0.0, "absorption_of_a_small_sphere_in_water_um2_per_um3": {"400 to 700 nm": 13, "700 to 1350 nm": 4.9}, "mean_interband_ε2_from_800_to_2500_nm": 26}, "ground_state": {"method": "r²SCAN", "program": "dft", "energy_above_hull_meV_per_atom": 41, "magnetic_order": "none"}, "notes_on_the_results": {"notes": ["The free electrons' plasma energy is 3.12 eV (2.3 across c and 4.3 along c). The plasmon is given for light polarised along c, where the crystal conducts best. That polarisation's ε₁ first rises through zero at 1.27 eV, but with an ε₂ of 21 that is too damped to count as a plasmon. The lowest zero that is sharp, or has little loss, is the plasmon at 17.67 eV.", "For light polarised along c, the ε₂ of the transitions between bands is already over 1 at 0.3 eV, the lowest energy that is looked at, so no onset is given. A clear window, in which it stays under 1 just above the plasmon, is looked for only where the plasmon lies under 5 eV.", "At 633 nm, by axis, ε is 9.2 + 22i across c and −0.17 + 24i along c. Depending on the polarisation, it reflects 51% across c and 57% along c, a contrast of 6 points.", "The absorption of a small sphere of it in water has no strong, clear peak between 0.5 and 5 eV, but rises to 40 μm² per μm³ by 5 eV. The sphere's plasmon needs ε₁ near −3.5 and a small ε₂.", "From 3.87 eV to 4.56 eV, ε₁ is negative for one polarisation and positive for another, and that is the widest of several such stretches. But to count as hyperbolic it has to be larger in size than ε₂ in both, and no such range is 0.05 eV wide. Within that stretch it comes nearest at 4.04 eV, where ε is 2.5 + 14i across c and −1.8 + 14i along c."]}, "run_times": {"this_property": ["r²SCAN single point with independent-particle optics (18 atoms, 216 k-points, 257 bands, k·p interpolation between the k-points): 6.6 min on 4 vCPUs (Intel Xeon)."]}}